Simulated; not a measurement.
{"formula": "RbAgHfF6", "space_group": "P-31c", "property": "electric field gradients and quadrupole couplings", "method": {"name": "r²SCAN", "program": "dft", "known_error": "In our tests on 74 crystals, 83 quadrupole couplings of various elements lay typically 10% from the measured ones, and within 25% four times in five, though small ones can be far off."}, "notes": ["The gradients are for atoms at rest. Vzz is the tensor's principal value of largest size. A coupling is the size of eQVzz/h, for the isotope's tabulated quadrupole moment Q (Stone, IAEA, INDC(NDS)-0833, 2021).", "Spin–orbit coupling is left out, which can move the gradients at and beside Hf. In our tests it moved some heavy elements' by next to nothing, and Bi's in Bi₂Se₃ by over half.", "The remaining notes are on the crystal's structure and ground state.", "r²SCAN puts Cu's and Ag's filled d levels too high, so such a compound's gap is typically 1 to 2 eV too narrow, and can close.", "With spin–orbit coupling a gap in r²SCAN is usually too narrow, so it needn't be nearer the real one than the gap without."], "caution": "Some of these results are doubtful; see the notes after them.", "values": {"sites": {"Rb": {"Vzz_1e21_V_per_m2": 0.21, "asymmetry": 0.0, "Vzz_axis": "along c", "isotope": "87Rb", "quadrupole_coupling_size_MHz": 0.665, "highest_NQR_line_MHz": 0.332}, "Ag": {"Vzz_1e21_V_per_m2": 3.64, "asymmetry": 0.0}, "Hf": {"Vzz_1e21_V_per_m2": 4.46, "asymmetry": 0.0, "isotope": "177Hf", "quadrupole_coupling_size_MHz": 363, "highest_NQR_line_MHz": 77.9}, "F": {"Vzz_1e21_V_per_m2": -2.45, "asymmetry": 0.97}}}, "structure": {"cell": {"a": 6.095, "c": 11.169}, "sites": [["Rb", "2b", 0, 0, 0], ["Ag", "2c", "1/3", "2/3", 0.25], ["Hf", "2d", "2/3", "1/3", 0.25], ["F", "12i", 0.0558, 0.4014, 0.6484]], "relaxed_in": "r²SCAN", "starting_structure": "a calculated one from the Alexandria database"}, "ground_state": {"method": "r²SCAN", "program": "dft", "energy_above_hull_meV_per_atom": 46, "magnetic_order": "none"}, "notes_on_the_results": {"notes": ["Where the asymmetry is near 1, Vzz's sign and axis say little."]}, "run_times": {"this_property": ["r²SCAN single point with electric field gradients (18 atoms, 144 k-points): 32 s on 4 vCPUs (Intel Xeon)."]}}